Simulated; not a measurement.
{"formula": "Pr2ThS5", "space_group": "Pnma", "property": "infrared spectrum", "method": {"name": "r²SCAN, from the harmonic vibrations at Γ and the Born charges", "program": "our DFT code", "known_error": "In our tests of r²SCAN on 200 measured infrared and Raman lines of 41 crystals, half of the frequencies were within 1.6% and nine in ten within 7%, soft ones worst, but no intensity was compared with a measurement; none of those tests used our PAW files with 4f in the core."}, "notes": ["By symmetry, the optical modes are 14Ag + 10B1g + 14B2g + 10B3g, seen in Raman spectra alone; 13B1u + 9B2u + 13B3u, seen in infrared spectra alone; and 10Au, seen in neither.", "Only a few kinds of bond are examined in naming a mode's motion, so it may also stretch others.", "The lines are at their harmonic, transverse frequencies. Stability away from Γ wasn't calculated. Intensities are areas, averaged over directions and for a mole of the formula as it's written. A relative one has the largest as 100, and is null where symmetry forbids the line. Brackets give the direction of the field that is absorbed. Only the main shares of the kinetic energy are given.", "The values leave out spin–orbit coupling.", "The remaining notes are on the crystal's structure and ground state.", "Pr is calculated as trivalent, with its 4f electrons held in the core, so their moment and levels are left out. Its PAW file is pslibrary's, regenerated with an added f projector that was set by agreement with VASP.", "The gap in r²SCAN is typically 20 to 30% too narrow, by our tests.", "The ground state's values with spin–orbit coupling are our DFT code's without it, plus the changes that VASP finds in r²SCAN, since our DFT code can't add it with our PAW files that hold 4f electrons in the core."], "values": {"infrared_active_lines": 35, "strongest_line_cm-1": 171, "its_intensity_km_per_mol": 1006, "total_intensity_km_per_mol": 4432, "highest_polar_longitudinal_frequency_cm-1": 342, "lines": [{"frequency_cm-1": 60, "symmetry": "Au", "relative_intensity": null, "raman_active": false, "kinetic_energy": "Pr 42%, Th 42%, S 15%"}, {"frequency_cm-1": 62, "symmetry": "B2g", "relative_intensity": null, "raman_active": true, "kinetic_energy": "Th 79%"}, {"frequency_cm-1": 62, "symmetry": "B3g", "relative_intensity": null, "raman_active": true, "kinetic_energy": "Pr 89%"}, {"frequency_cm-1": 62, "symmetry": "Ag", "relative_intensity": null, "raman_active": true, "kinetic_energy": "Pr 69%, Th 18%"}, {"frequency_cm-1": 64, "symmetry": "B1g", "relative_intensity": null, "raman_active": true, "kinetic_energy": "Pr 89%"}, {"frequency_cm-1": 66, "symmetry": "Au", "relative_intensity": null, "raman_active": false, "kinetic_energy": "Pr 55%, Th 38%"}, {"frequency_cm-1": 67, "symmetry": "B3u (∥ a)", "relative_intensity": 0, "raman_active": false, "kinetic_energy": "Th 74%"}, {"frequency_cm-1": 69, "symmetry": "B1u (∥ c)", "relative_intensity": 0, "raman_active": false, "kinetic_energy": "Th 53%, Pr 38%"}, {"frequency_cm-1": 73, "symmetry": "B2u (∥ b)", "relative_intensity": 3, "raman_active": false, "kinetic_energy": "Pr 58%, Th 38%"}, {"frequency_cm-1": 78, "symmetry": "B3g", "relative_intensity": null, "raman_active": true, "kinetic_energy": "Pr 69%, Th 16%, S 15%"}, {"frequency_cm-1": 80, "symmetry": "Ag", "relative_intensity": null, "raman_active": true, "kinetic_energy": "Th 87%"}, {"frequency_cm-1": 80, "symmetry": "Au", "relative_intensity": null, "raman_active": false, "kinetic_energy": "Pr 83%"}, {"frequency_cm-1": 85, "symmetry": "B2g", "relative_intensity": null, "raman_active": true, "kinetic_energy": "Th 89%"}, {"frequency_cm-1": 87, "symmetry": "Ag", "relative_intensity": null, "raman_active": true, "kinetic_energy": "Th 70%, Pr 21%"}, {"frequency_cm-1": 89, "symmetry": "B1g", "relative_intensity": null, "raman_active": true, "kinetic_energy": "Pr 91%"}, {"frequency_cm-1": 89, "symmetry": "B2u (∥ b)", "relative_intensity": 0, "raman_active": false, "kinetic_energy": "Pr 86%"}, {"frequency_cm-1": 94, "symmetry": "B1g", "relative_intensity": null, "raman_active": true, "kinetic_energy": "Pr 96%"}, {"frequency_cm-1": 97, "symmetry": "B3g", "relative_intensity": null, "raman_active": true, "kinetic_energy": "Pr 66%, Th 24%"}, {"frequency_cm-1": 97, "symmetry": "Au", "relative_intensity": null, "raman_active": false, "kinetic_energy": "Pr 95%"}, {"frequency_cm-1": 102, "symmetry": "B1u (∥ c)", "relative_intensity": 0, "raman_active": false, "kinetic_energy": "Pr 59%, Th 37%"}, {"frequency_cm-1": 104, "symmetry": "B2g", "relative_intensity": null, "raman_active": true, "kinetic_energy": "Pr 77%, S 20%"}, {"frequency_cm-1": 106, "symmetry": "Ag", "relative_intensity": null, "raman_active": true, "kinetic_energy": "Pr 94%"}, {"frequency_cm-1": 108, "symmetry": "B1u (∥ c)", "relative_intensity": 1, "raman_active": false, "kinetic_energy": "Pr 52%, Th 37%"}, {"frequency_cm-1": 114, "symmetry": "B3u (∥ a)", "relative_intensity": 0, "raman_active": false, "kinetic_energy": "Th 54%, Pr 41%"}, {"frequency_cm-1": 119, "symmetry": "B2u (∥ b)", "relative_intensity": 0, "raman_active": false, "kinetic_energy": "Pr 95%"}, {"frequency_cm-1": 121, "symmetry": "B1g", "relative_intensity": null, "raman_active": true, "kinetic_energy": "Th 85%"}, {"frequency_cm-1": 126, "symmetry": "B1u (∥ c)", "relative_intensity": 0, "raman_active": false, "kinetic_energy": "Pr 84%"}, {"frequency_cm-1": 129, "symmetry": "Ag", "relative_intensity": null, "raman_active": true, "kinetic_energy": "Pr 86%"}, {"frequency_cm-1": 129, "symmetry": "B2g", "relative_intensity": null, "raman_active": true, "kinetic_energy": "Pr 87%"}, {"frequency_cm-1": 132, "symmetry": "B3u (∥ a)", "relative_intensity": 2, "raman_active": false, "kinetic_energy": "Pr 79%, S 17%"}, {"frequency_cm-1": 138, "symmetry": "B3g", "relative_intensity": null, "raman_active": true, "kinetic_energy": "Pr 49%, Th 29%, S 22%"}, {"frequency_cm-1": 147, "symmetry": "Au", "relative_intensity": null, "raman_active": false, "kinetic_energy": "S 84%, Pr 16%", "motion": "stretches Pr–S"}, {"frequency_cm-1": 147, "symmetry": "B2g", "relative_intensity": null, "raman_active": true, "kinetic_energy": "Pr 90%"}, {"frequency_cm-1": 152, "symmetry": "B1g", "relative_intensity": null, "raman_active": true, "kinetic_energy": "S 84%, Pr 16%", "motion": "stretches Pr–S"}, {"frequency_cm-1": 155, "symmetry": "B3g", "relative_intensity": null, "raman_active": true, "kinetic_energy": "S 88%", "motion": "stretches Pr–S"}, {"frequency_cm-1": 158, "symmetry": "B3u (∥ a)", "relative_intensity": 1, "raman_active": false, "kinetic_energy": "Pr 83%, S 16%"}, {"frequency_cm-1": 158, "symmetry": "B2u (∥ b)", "relative_intensity": 32, "raman_active": false, "kinetic_energy": "S 93%", "motion": "stretches Pr–S"}, {"frequency_cm-1": 161, "symmetry": "Ag", "relative_intensity": null, "raman_active": true, "kinetic_energy": "S 91%", "motion": "stretches Pr–S"}, {"frequency_cm-1": 169, "symmetry": "B2g", "relative_intensity": null, "raman_active": true, "kinetic_energy": "S 90%", "motion": "stretches Pr–S"}, {"frequency_cm-1": 170, "symmetry": "B1u (∥ c)", "relative_intensity": 47, "raman_active": false, "kinetic_energy": "S 90%", "motion": "stretches Pr–S"}, {"frequency_cm-1": 171, "symmetry": "B3u (∥ a)", "relative_intensity": 100, "raman_active": false, "kinetic_energy": "S 76%, Pr 17%", "motion": "stretches Pr–S"}, {"frequency_cm-1": 172, "symmetry": "B3g", "relative_intensity": null, "raman_active": true, "kinetic_energy": "S 75%, Th 18%", "motion": "stretches Pr–S"}, {"frequency_cm-1": 175, "symmetry": "B3u (∥ a)", "relative_intensity": 2, "raman_active": false, "kinetic_energy": "S 76%, Pr 15%", "motion": "stretches Pr–S"}, {"frequency_cm-1": 179, "symmetry": "B1g", "relative_intensity": null, "raman_active": true, "kinetic_energy": "S 100%", "motion": "stretches Pr–S"}, {"frequency_cm-1": 180, "symmetry": "Ag", "relative_intensity": null, "raman_active": true, "kinetic_energy": "S 92%", "motion": "stretches Pr–S"}, {"frequency_cm-1": 180, "symmetry": "Au", "relative_intensity": null, "raman_active": false, "kinetic_energy": "S 93%", "motion": "stretches Pr–S"}, {"frequency_cm-1": 182, "symmetry": "B2u (∥ b)", "relative_intensity": 59, "raman_active": false, "kinetic_energy": "S 91%", "motion": "stretches Pr–S"}, {"frequency_cm-1": 186, "symmetry": "B1u (∥ c)", "relative_intensity": 7, "raman_active": false, "kinetic_energy": "S 93%"}, {"frequency_cm-1": 188, "symmetry": "Au", "relative_intensity": null, "raman_active": false, "kinetic_energy": "S 99%", "motion": "stretches Pr–S"}, {"frequency_cm-1": 188, "symmetry": "B2g", "relative_intensity": null, "raman_active": true, "kinetic_energy": "S 91%", "motion": "stretches Pr–S"}, {"frequency_cm-1": 191, "symmetry": "B2u (∥ b)", "relative_intensity": 37, "raman_active": false, "kinetic_energy": "S 95%", "motion": "stretches Pr–S"}, {"frequency_cm-1": 193, "symmetry": "B3u (∥ a)", "relative_intensity": 7, "raman_active": false, "kinetic_energy": "S 93%", "motion": "stretches Pr–S"}, {"frequency_cm-1": 194, "symmetry": "B3g", "relative_intensity": null, "raman_active": true, "kinetic_energy": "S 94%", "motion": "stretches Pr–S"}, {"frequency_cm-1": 202, "symmetry": "Ag", "relative_intensity": null, "raman_active": true, "kinetic_energy": "S 97%", "motion": "stretches Pr–S"}, {"frequency_cm-1": 204, "symmetry": "B2u (∥ b)", "relative_intensity": 2, "raman_active": false, "kinetic_energy": "S 96%", "motion": "stretches Pr–S"}, {"frequency_cm-1": 207, "symmetry": "B1u (∥ c)", "relative_intensity": 41, "raman_active": false, "kinetic_energy": "S 90%", "motion": "stretches Th–S and Pr–S"}, {"frequency_cm-1": 210, "symmetry": "B2g", "relative_intensity": null, "raman_active": true, "kinetic_energy": "S 97%", "motion": "stretches Th–S"}, {"frequency_cm-1": 210, "symmetry": "Ag", "relative_intensity": null, "raman_active": true, "kinetic_energy": "S 95%"}, {"frequency_cm-1": 217, "symmetry": "B1g", "relative_intensity": null, "raman_active": true, "kinetic_energy": "S 95%", "motion": "stretches Pr–S"}, {"frequency_cm-1": 223, "symmetry": "Ag", "relative_intensity": null, "raman_active": true, "kinetic_energy": "S 99%", "motion": "stretches Th–S"}, {"frequency_cm-1": 224, "symmetry": "B1u (∥ c)", "relative_intensity": 20, "raman_active": false, "kinetic_energy": "S 92%", "motion": "stretches Pr–S"}, {"frequency_cm-1": 229, "symmetry": "B3u (∥ a)", "relative_intensity": 10, "raman_active": false, "kinetic_energy": "S 95%", "motion": "stretches Th–S"}, {"frequency_cm-1": 230, "symmetry": "B3u (∥ a)", "relative_intensity": 12, "raman_active": false, "kinetic_energy": "S 96%", "motion": "stretches Th–S and Pr–S"}, {"frequency_cm-1": 230, "symmetry": "B1u (∥ c)", "relative_intensity": 4, "raman_active": false, "kinetic_energy": "S 99%", "motion": "stretches Pr–S"}, {"frequency_cm-1": 233, "symmetry": "B2g", "relative_intensity": null, "raman_active": true, "kinetic_energy": "S 92%", "motion": "stretches Th–S and Pr–S"}, {"frequency_cm-1": 235, "symmetry": "Ag", "relative_intensity": null, "raman_active": true, "kinetic_energy": "S 95%", "motion": "stretches Th–S"}, {"frequency_cm-1": 236, "symmetry": "B3g", "relative_intensity": null, "raman_active": true, "kinetic_energy": "S 96%", "motion": "stretches Pr–S"}, {"frequency_cm-1": 238, "symmetry": "B1u (∥ c)", "relative_intensity": 2, "raman_active": false, "kinetic_energy": "S 98%", "motion": "stretches Th–S and Pr–S"}, {"frequency_cm-1": 238, "symmetry": "Au", "relative_intensity": null, "raman_active": false, "kinetic_energy": "S 97%", "motion": "stretches Pr–S"}, {"frequency_cm-1": 240, "symmetry": "B1g", "relative_intensity": null, "raman_active": true, "kinetic_energy": "S 99%", "motion": "stretches Pr–S"}, {"frequency_cm-1": 243, "symmetry": "B2g", "relative_intensity": null, "raman_active": true, "kinetic_energy": "S 94%"}, {"frequency_cm-1": 250, "symmetry": "B3u (∥ a)", "relative_intensity": 6, "raman_active": false, "kinetic_energy": "S 98%", "motion": "stretches Th–S"}, {"frequency_cm-1": 259, "symmetry": "B1u (∥ c)", "relative_intensity": 1, "raman_active": false, "kinetic_energy": "S 99%", "motion": "stretches Pr–S"}, {"frequency_cm-1": 265, "symmetry": "Au", "relative_intensity": null, "raman_active": false, "kinetic_energy": "S 91%", "motion": "stretches Th–S"}, {"frequency_cm-1": 265, "symmetry": "B2u (∥ b)", "relative_intensity": 4, "raman_active": false, "kinetic_energy": "S 98%", "motion": "stretches Pr–S and Th–S"}, {"frequency_cm-1": 266, "symmetry": "Ag", "relative_intensity": null, "raman_active": true, "kinetic_energy": "S 98%", "motion": "stretches Pr–S"}, {"frequency_cm-1": 270, "symmetry": "B2u (∥ b)", "relative_intensity": 21, "raman_active": false, "kinetic_energy": "S 92%", "motion": "stretches Th–S"}, {"frequency_cm-1": 271, "symmetry": "B2g", "relative_intensity": null, "raman_active": true, "kinetic_energy": "S 97%", "motion": "stretches Pr–S"}, {"frequency_cm-1": 276, "symmetry": "B1g", "relative_intensity": null, "raman_active": true, "kinetic_energy": "S 93%", "motion": "stretches Th–S"}, {"frequency_cm-1": 278, "symmetry": "B3g", "relative_intensity": null, "raman_active": true, "kinetic_energy": "S 91%", "motion": "stretches Th–S"}, {"frequency_cm-1": 279, "symmetry": "B2g", "relative_intensity": null, "raman_active": true, "kinetic_energy": "S 93%"}, {"frequency_cm-1": 281, "symmetry": "B3u (∥ a)", "relative_intensity": 6, "raman_active": false, "kinetic_energy": "S 94%", "motion": "stretches Th–S and Pr–S"}, {"frequency_cm-1": 283, "symmetry": "Au", "relative_intensity": null, "raman_active": false, "kinetic_energy": "S 98%", "motion": "stretches Pr–S"}, {"frequency_cm-1": 290, "symmetry": "B3g", "relative_intensity": null, "raman_active": true, "kinetic_energy": "S 98%", "motion": "stretches Pr–S and Th–S"}, {"frequency_cm-1": 293, "symmetry": "B2g", "relative_intensity": null, "raman_active": true, "kinetic_energy": "S 98%", "motion": "stretches Th–S and Pr–S"}, {"frequency_cm-1": 297, "symmetry": "B3u (∥ a)", "relative_intensity": 1, "raman_active": false, "kinetic_energy": "S 99%", "motion": "stretches Pr–S"}, {"frequency_cm-1": 297, "symmetry": "Ag", "relative_intensity": null, "raman_active": true, "kinetic_energy": "S 97%", "motion": "stretches Th–S"}, {"frequency_cm-1": 303, "symmetry": "B1g", "relative_intensity": null, "raman_active": true, "kinetic_energy": "S 95%", "motion": "stretches Pr–S and Th–S"}, {"frequency_cm-1": 315, "symmetry": "B2g", "relative_intensity": null, "raman_active": true, "kinetic_energy": "S 97%", "motion": "stretches Th–S and Pr–S"}, {"frequency_cm-1": 318, "symmetry": "B1u (∥ c)", "relative_intensity": 6, "raman_active": false, "kinetic_energy": "S 90%", "motion": "stretches Th–S and Pr–S"}, {"frequency_cm-1": 325, "symmetry": "Ag", "relative_intensity": null, "raman_active": true, "kinetic_energy": "S 99%", "motion": "stretches Th–S and Pr–S"}, {"frequency_cm-1": 329, "symmetry": "B3u (∥ a)", "relative_intensity": 0, "raman_active": false, "kinetic_energy": "S 99%", "motion": "stretches Th–S"}, {"frequency_cm-1": 335, "symmetry": "B1u (∥ c)", "relative_intensity": 3, "raman_active": false, "kinetic_energy": "S 100%", "motion": "stretches Th–S"}]}, "structure": {"cell": {"a": 12.16, "b": 8.294, "c": 7.618}, "sites": [["Pr", "8d", 0.1777, 0.0001, 0.0191], ["Th", "4c", 0.4913, 0.25, 0.0741], ["S", "4c", 0.2157, 0.25, 0.3005], ["S", "4c", 0.3138, 0.25, 0.8279], ["S", "4c", 0.4985, 0.25, 0.4566], ["S", "8d", 0.0996, 0.0415, 0.661]], "relaxed_in": "r²SCAN", "starting_structure": "a calculated one from the Materials Project"}, "ground_state": {"method": "r²SCAN", "program": "our DFT code", "energy_above_hull_meV_per_atom": 0, "magnetic_order_without_4f_moments": "none"}, "notes_on_the_results": {"notes": ["The Born charges, as means over directions and each element's atoms, are 4.11 for Pr, 5.24 for Th and −2.69 for S. A line's dipole needn't follow from the mean Born charges, since their principal values run from −3.31 to −1.98 for S."]}, "run_times": {"this_property": ["Our DFT code, r²SCAN DFPT Γ-point phonons, permittivity and Born charges with their ground state (32 atoms, 24 k-points, 144-point k-mesh for the field's response in a reduced basis): 42 min on 16 vCPUs (Intel Xeon)."]}}